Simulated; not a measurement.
{"formula": "Mn2GaSe4", "space_group": "Fd-3m", "property": "orbital make-up of the electronic states", "method": {"name": "r²SCAN, with Löwdin's projections of the states", "program": "our DFT code", "known_error": "In our tests on 61 crystals, our DFT code and VASP agreed within 0.05 eV on a centre and 1 point on a share nine times in ten, but another choice of orbitals often changes a share by 10 to 60% of itself, and typically moves a centre by 0.1 eV, or by 0.3 for an early metal's d and 0.7 for a metal's p."}, "notes": ["Our DFT code projects the states on free atoms' orbitals, made orthogonal by Löwdin's method, and our own script averages over energy, so counts and shares are approximate.", "A shell's centre is the mean energy of the middle 80% of its filled states, over all its element's atoms, and its marks are the means around their 10% and 90% points. Its count includes its share of the bonds, so a formally empty shell has one too.", "Energies are from the Fermi level, and states are counted down to −12 eV, or −17 for Ga 4s, Ga 4p and Se 4p. A shell may have gaps between its marks, so its centre is a mean and needn't be a level. Weight in a distant band can pull a mark far out, and the centre too.", "Densities of states are of both spins, and are converged to about 5%, except beside narrow peaks and in dips. Those at the Fermi level are averaged over about 0.1 eV, so beside a steep edge they take in its tail.", "The rest of the states lies in shells that aren't named, such as most elements' outer s, or in no orbital, as between the atoms. Most metals' empty p shells aren't projected on, so their neighbours' counts and shares take in part of that weight.", "These states are calculated without spin–orbit coupling, which would split Se 4p.", "The remaining notes are on the crystal's structure and ground state.", "Without a U, r²SCAN can turn an insulating sulfide or selenide with moments into a metal, as r²SCAN did GaV₄S₈ in our tests, though most such metals had no gap in HSE06 either.", "r²SCAN can give a metal moments that are too large, or that the real one lacks, and can choose the wrong order."], "structure": {"origin_choice": 2, "cell": {"a": 10.759}, "sites": [["Mn", "16c", 0, 0, 0], ["Ga", "8b", 0.375, 0.375, 0.375], ["Se", "32e", 0.2439, 0.2439, 0.2439]], "relaxed_in": "r²SCAN", "starting_structure": "a calculated one from the Alexandria database"}, "values": {"filled_shells": {"Mn 3d": {"electrons_per_atom": 5.3, "centre_eV": -3.49, "lower_mark_eV": -4.7, "upper_mark_eV": -1.7}, "Ga 4s": {"electrons_per_atom": 1.1, "centre_eV": -7.99, "lower_mark_eV": -13.9, "upper_mark_eV": -4.1}, "Ga 4p": {"electrons_per_atom": 1.7, "centre_eV": null, "lower_mark_eV": null, "upper_mark_eV": -2.0}, "Se 4p": {"electrons_per_atom": 4.7, "centre_eV": -3.26, "lower_mark_eV": -5.7, "upper_mark_eV": -1.1}}, "states_at_the_fermi_level_per_eV_per_atom": 0.29, "mean_states_per_eV_per_atom_in_ranges_from_the_fermi_level": {"−1.5 to 0 eV": 0.38, "−0.3 to 0 eV": 0.26, "0 to 0.3 eV": 0.39, "0 to 1.5 eV": 0.21}, "shares_at_the_fermi_level_percent": {"Se 4p": 71, "Mn 3d": 24, "Ga 4s": 1, "Ga 4p": 1, "the rest": 3}, "states_at_the_fermi_level_per_eV_per_atom_of_its_element": {"Mn 3d": 0.25, "Ga 4s": 0.025, "Ga 4p": 0.018, "Se 4p": 0.36}}, "ground_state": {"method": "r²SCAN", "program": "our DFT code", "energy_above_hull_meV_per_atom": 35, "magnetic_order": "ferromagnetic"}, "notes_on_the_results": {"notes": ["Part of Ga 4p lies far down, among the s bands, which pull its lower mark down to −13.5 eV, and can pull its centre too, which comes out at −6.61 eV, so neither is given as a value.", "Within 1.5 eV of the Fermi level the density of states, per eV and atom and averaged over about 0.1 eV, is highest (0.54) at −1.35 eV. Within 1.5 eV of the Fermi level it is lowest (0.044) at +0.55 eV."]}, "run_times": {"this_property": ["Our DFT code, r²SCAN single point with density of states (14 atoms, 6×6×6 k-mesh, 11×11×11 k-mesh for the density of states, spin-polarised): 37 s on 16 vCPUs (AMD EPYC)."]}}